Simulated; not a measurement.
{"formula": "Ce2UTaN6", "space_group": "P2_1/c", "property": "band gap", "method": {"name": "HSE06, without phonons or spin–orbit coupling", "program": "dft", "known_error": "We have no test on such magnets, and in our tests on 44 magnetic insulators of 3d metals HSE06 missed the measured gap by 0.7 eV on average."}, "notes": ["The least direct gap is taken within one spin.", "HSE06 with spin–orbit coupling isn't set up here for magnets.", "Spin–orbit coupling, which is left out, splits a partly filled f shell, and may change this gap markedly.", "Coordinates of k are in the reciprocal axes of the conventional cell.", "The remaining notes are on the crystal's structure and ground state.", "r²SCAN leaves the 4f electron of trivalent Ce at the Fermi level, which can make an insulator a metal. A partly filled 4f shell has several states in r²SCAN, and a calculation can end in one that is up to 0.1 eV per atom above the lowest.", "In our tests against measurement, r²SCAN bound U₂N₃ too strongly, by 0.12 to 0.15 eV per atom, though it had UN's formation energy right.", "DFT can miss strong correlation in the 5f bands of uranium, so the real states at the Fermi level may be quite different.", "r²SCAN can give a metal moments that are too large, or that the real one lacks, and can choose the wrong order."], "caution": "Some of these results are doubtful; see the notes after them.", "values": {"band_gap_eV": 0.88, "gap_type": "indirect", "valence_top_at": "Γ", "conduction_bottom_at": "zone-boundary point k = (0.5, 0.5, 0)", "least_direct_gap_eV": 0.93, "least_direct_gap_at": "Γ", "band_gap_with_spin_orbit_eV": null, "sizes_of_the_largest_moments_within_atomic_spheres_μB": {"Ce": 0.86}}, "structure": {"cell": {"a": 5.741, "b": 5.81, "c": 9.984, "beta": 124.95}, "sites": [["Ce", "4e", 0.2589, 0.0433, 0.7497], ["U", "2a", 0, 0, 0], ["Ta", "2d", 0.5, 0, 0.5], ["N", "4e", 0.1495, 0.0311, 0.2562], ["N", "4e", 0.2668, 0.698, 0.0571], ["N", "4e", 0.3561, 0.2024, 0.0544]], "relaxed_in": "r²SCAN", "starting_structure": "a calculated one from the Alexandria database"}, "ground_state": {"method": "r²SCAN", "program": "dft", "energy_above_hull_meV_per_atom": 35, "band_gap_eV": 0.0, "band_gap_with_spin_orbit_eV": 0.0, "magnetic_order": "ferromagnetic"}, "notes_on_the_results": {"notes": ["Both edges belong to the majority spin.", "HSE06's state is the lower of two that were found with the d or f orbitals filled differently, by 11 meV per atom.", "The structure was relaxed as a metal's, since r²SCAN leaves it no gap."]}, "run_times": {"this_property": ["HSE06 single point with band energies, 3 runs (20 atoms, 60 k-points, spin-polarised): from 37 min to 62 min (both of those: bands at 18 k-points) on 16 vCPUs (Intel Xeon), summing to 2.6 h.", "PBEsol+U single point, 2 runs (20 atoms, 8 k-points, spin-polarised): 42 to 69 s each on 4 vCPUs (Intel Xeon).", "PBEsol+U search for the lowest filling of the orbitals (20 atoms, 8 k-points, spin-polarised, light settings): 8.9 min on 4 vCPUs (Intel Xeon).", "Together these used 42 vCPU-hours."]}}